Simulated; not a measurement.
{"formula": "Ba3MnPu2O9", "space_group": "P-3m1", "property": "relaxed structure and formation energy", "method": {"name": "r²SCAN+U (U = 1.7 eV on Mn)", "program": "dft", "known_error": "On oxides and halides with a U in our tests, it missed measured formation enthalpies by 0.03 eV per atom and volumes by 1% on average."}, "notes": ["A learned potential took the relaxation's first steps, and DFT finished it. No distortion of lower symmetry was looked for, except any that an order of spins or orbitals brings, so the crystal may be unstable against one.", "The values with spin–orbit coupling rest on a further run, with no atom moved and the spins started along c. All the others leave it out. With Pa to Cm we haven't tested the coupling's effect on the formation energy against measurement, and it can differ much between functionals and between programs.", "The hull is built from a list of measured and predicted phases of these elements, in the same method. Most of those were relaxed by a learned potential and then loosely by DFT, which in a few left the potential's cell as it was.", "The energies of the metals with a U, and of O₂, F₂ and Cl₂, each have a shift that is fitted to measured formation enthalpies.", "The density takes Pu's mass number as 244.", "A label such as Ba1 counts that element's sites, in the structure's order.", "The formation energy is relative to bcc Ba, Mn's fitted energy, distorted δ-Pu (not its usual form, antiferromagnetic in r²SCAN, unlike the real metal) and O₂'s fitted energy.", "Our list of phases has no other structure of this formula, so none was compared.", "A partly filled 5f shell has several states in r²SCAN, and a calculation can end in one that is up to 0.1 eV per atom above the lowest, with another gap and another ranking of the magnetic orders.", "The moments on plutonium are the spins alone, without the orbital moment, which opposes the spin and is usually as large or larger. The real moments on plutonium, and their order, may be quite different, or they may vanish.", "Plutonium has no stable isotope, so this crystal is radioactive.", "Its gap is called direct or indirect in the zone of the magnetic cell, which is twice as large as the crystal's primitive cell and folds its bands. r²SCAN puts the filled 5f levels of plutonium too high and the empty ones too low, so the real gap may be much wider than r²SCAN's, as it was by 1.5 to 2 eV in our tests of three dioxides.", "r²SCAN+U can choose the wrong magnetic order, or give one to a crystal that really has none."], "values": {"formation_energy_eV_per_atom": -3.115, "energy_above_hull_meV_per_atom": 28, "band_gap_eV": 0.73, "gap_is_direct": true, "least_direct_gap_eV": 0.73, "density_g_per_cm3": 7.85, "volume_Å3_per_atom": 15.49, "magnetic_order": "antiferromagnetic", "kind_of_order_is_decided_in_this_method": true, "net_moment_μB_per_formula_unit": 0.0, "formation_energy_with_spin_orbit_eV_per_atom": -3.162, "band_gap_with_spin_orbit_eV": 0.76, "dimensions_of_bonding": 3, "is_polar": false, "nearest_neighbours_Å": {"Pu–O": 2.1, "Mn–O": 2.12, "Ba–O": 2.94}, "neighbours": {"Ba1": "12 O (6 at 3.01 and 6 at 3.03 Å) [BaO₁₂ cuboctahedron]", "Ba2": "12 O (3 at 2.94, 6 at 3.01 and 3 at 3.09 Å) [BaO₁₂ cuboctahedron]", "Mn": "6 O at 2.12 Å [MnO₆ octahedron]", "Pu": "6 O (3 at 2.10 and 3 at 2.17 Å) [PuO₆ octahedron]", "O1": "2 Pu at 2.17 Å (180° apart) and 4 Ba (2 at 3.01 and 2 at 3.09 Å)", "O2": "1 Pu at 2.10 Å, 1 Mn at 2.12 Å and 4 Ba (1 at 2.94, 2 at 3.01 and 1 at 3.03 Å)"}, "shortest_distances_of_other_pairs_Å": {"Ba–Pu": 3.55, "Ba–Mn": 3.66}, "lowest_mixture_of_other_formulas": [{"formula": "BaPuO3", "space_group": "Pnma", "share_of_atoms": 0.556, "formation_energy_eV_per_atom": -3.429, "structure_is_from": "the Materials Project"}, {"formula": "Ba4Mn3PuO12", "space_group": "C2/m", "share_of_atoms": 0.444, "formation_energy_eV_per_atom": -2.785, "structure_is_by_analogy": true}], "energy_above_that_mixture_meV_per_atom": 28}, "structure": {"cell": {"a": 6.018, "c": 7.408}, "sites": [["Ba", "1a", 0, 0, 0], ["Ba", "2d", "1/3", "2/3", 0.3442], ["Mn", "1b", 0, 0, 0.5], ["Pu", "2d", "1/3", "2/3", 0.8236], ["O", "3e", 0.5, 0, 0], ["O", "6i", 0.1667, 0.8333, 0.6647]], "relaxed_in": "r²SCAN+U (U = 1.7 eV on Mn)", "before_relaxation": {"source": "a calculated one from the Alexandria database", "space_group": "P-3m1", "cell": {"a": 6.065, "c": 7.49}, "sites": [["Ba", "1a", 0, 0, 0], ["Ba", "2d", "1/3", "2/3", 0.3491], ["Mn", "1b", 0, 0, 0.5], ["Pu", "2d", "1/3", "2/3", 0.8283], ["O", "3e", 0.5, 0, 0], ["O", "6i", 0.1687, 0.8313, 0.6675]]}}, "notes_on_the_results": {"notes": ["Through its 12 O, Ba1 shares faces with 6 Ba, 2 Mn and 6 Pu, and corners with 12 Ba. Through its 12 O, Ba2 shares faces with 6 Ba, 3 Mn and 5 Pu, and corners with 12 Ba. Through its 6 O, Mn shares faces with 8 Ba, and corners with 6 Pu. Through its 6 O, Pu shares faces with 8 Ba, and corners with 3 Mn and 3 Pu (Pu–O–Pu 180°).", "Occupations of the d shells' natural orbitals, out of 1 for each spin, with U = 1.7 eV on Mn: Mn, majority 1.00, 0.99 × 2, 0.90 × 2 and minority 0.12 × 2, 0.04 × 3."]}, "run_times": {"relaxation_and_ground_state": ["The learned potential PET-OMat, first guess at the structure, which DFT may not use (15 atoms): 11 s on 4 vCPUs (Intel Xeon).", "r²SCAN+U single point, 8 runs (spin-polarised): from 29 s (15 atoms, 36 k-points) to 77 s (15 atoms, 144 k-points) on 4 vCPUs (AMD EPYC), summing to 6.1 min.", "r²SCAN+U single point, 16 runs (spin-polarised): from 24 s (15 atoms, 36 k-points) to 4.1 min (30 atoms, 32 k-points, light settings) on 16 vCPUs (AMD EPYC), summing to 18 min.", "r²SCAN+U relaxation, 5 runs (spin-polarised): from 71 s (15 atoms, 100 k-points, 8 steps) to 4.5 min (15 atoms, 100 k-points, 9 steps) on 16 vCPUs (AMD EPYC), summing to 12 min.", "r²SCAN+U single point with band energies, 4 runs (30 atoms, spin-polarised): from 23 s (36 k-points, bands at 9 k-points) to 48 s (72 k-points, bands at 52 k-points) on 16 vCPUs (AMD EPYC), summing to 2.1 min.", "r²SCAN+U+SOC single point with band energies (30 atoms, 36 k-points, bands at 9 k-points): 3.8 min on 16 vCPUs (AMD EPYC).", "Together these used 9.9 vCPU-hours."]}}